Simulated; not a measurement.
{"formula": "Se", "space_group": "Cc", "property": "electric field gradients and quadrupole couplings", "method": {"name": "r²SCAN+rVV10", "program": "dft", "known_error": "In our tests on 74 crystals, 83 quadrupole couplings of various elements lay typically 10% from the measured ones, and within 25% four times in five, though small ones can be far off."}, "notes": ["The gradients are for atoms at rest. Vzz is the tensor's principal value of largest size. A site's number counts its element's sites in the structure's order."], "caution": "The crystal's structure or ground state is in some doubt; see the notes after the results.", "values": {"sites": {"Se1": {"Vzz_1e21_V_per_m2": -57.6, "asymmetry": 0.36, "Vzz_axis": "at 86° to its shortest bond (to Se)"}, "Se2": {"Vzz_1e21_V_per_m2": -51.7, "asymmetry": 0.41, "Vzz_axis": "at 85° to its shortest bond (to Se)"}, "Se3": {"Vzz_1e21_V_per_m2": -20.9, "asymmetry": 0.43, "Vzz_axis": "at 56° to its shortest bond (to Se)"}, "Se4": {"Vzz_1e21_V_per_m2": -49.3, "asymmetry": 0.49, "Vzz_axis": "at 87° to its shortest bond (to Se)"}, "Se5": {"Vzz_1e21_V_per_m2": 51.7, "asymmetry": 0.27, "Vzz_axis": "towards a neighbouring Se"}}}, "structure": {"cell": {"a": 11.924, "b": 7.028, "c": 8.568, "beta": 125.31}, "sites": [["Se", "4a", 0, 0.0793, 0], ["Se", "4a", 0.1255, 0.4354, 0.6866], ["Se", "4a", 0.142, 0.1721, 0.4908], ["Se", "4a", 0.329, 0.3931, 0.9789], ["Se", "4a", 0.3531, 0.0551, 0.6852]], "relaxed_in": "r²SCAN+rVV10", "starting_structure": "a calculated one from the Alexandria database"}, "ground_state": {"method": "r²SCAN+rVV10", "program": "dft", "energy_above_hull_meV_per_atom": 138, "magnetic_order": "none"}, "notes_on_the_results": {"notes": ["By Löwdin's projections, Se1's p orbital along the axis of Vzz holds 1.83 electrons, and the two across it 1.13 each on average; Se2's p orbital along the axis of Vzz holds 1.81 electrons, and the two across it 1.16 each on average; Se5's p orbital along the axis of Vzz holds 0.98 electrons, and the two across it 1.68 each on average. These counts move charge from anions to cations, so they compare only between sites with like neighbours, and to about 0.03 electron. In our tests such counts followed large changes of a gradient, but not always those of about 10%.", "The remaining notes are on the crystal's structure and ground state.", "Another structure of this formula, a measured one (COD 9008579) in space group P3_221, lies 138 meV per atom below the crystal.", "At its size, the gap in r²SCAN+rVV10 is typically 20 to 40% too narrow, by our tests, and can be under half the real one."]}, "run_times": {"this_property": ["r²SCAN+rVV10 single point with electric field gradients (10 atoms, 144 k-points): 18 s on 16 vCPUs (Intel Xeon).", "r²SCAN+rVV10 single point (10 atoms, 144 k-points): 22 s on 16 vCPUs (Intel Xeon).", "Together these used 11 vCPU-minutes."]}}